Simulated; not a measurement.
{"material": "amorphous Al₇₇B₂₃ oxide", "family": "silicate glasses and oxynitrides", "design": {"base": "Al", "second": "B", "second_percent": 23, "third": null, "third_percent": 0, "fourth": null, "fourth_percent": 0, "nitrogen": 0}, "nominal_atomic_percent": {"Al": 30.8, "B": 9.2, "O": 60.0}, "method": "One cell of this glass, which learned potentials quenched from the melt and DFT then relaxed. One cell's values scatter about the glass's. Springs kept the hot anions from pairing. So fast a quench leaves more disorder than a real glass has, and the composition may really crystallise or unmix. VASP then calculated the cells in r²SCAN+rVV10 at one k-point, without spin. A cell counts as relaxed if no force is over 0.15 eV/Å. A learned potential proposes how the ions follow a strain or a field, and directions in which it slides are pinned. That can leave one cell's modulus a fifth too high. The moduli are Voigt's averages, an upper bound. Neighbours are counted within 1.32 times the cation's usual distance to its three nearest anions, and their means are over the cations. The mean bond length averages each kind of bond's median. The formation energy is from the elements' crystals and molecules, whose runs had their own cutoff and k-meshes, with no correction. The electrons' responses are plain r²SCAN's. The spectrum is of independent electrons on a finer mesh, with the empty bands raised by HSE06's shift. Tauc's line is fitted where α is 30,000 to 200,000 per cm, and no gap is given where it ends well below the cells' lowest transitions. The index is at 633 nm, from ε∞ in a finite field, with that spectrum's dispersion.", "check_against_measurements": {"summary": "Against measurements on dense films and bulk glasses of oxides and oxynitrides, this method's mean error, and its root-mean-square error in a change, were: density 1% low and 5% (45 cases); Young's modulus 18% low and 21% (29 cases); index 1% high and 3% (34 cases); dielectric constant κ 3% low and 37% (76 cases); Tauc gap 13% low and 23% (31 cases, and 1 with no value). Over amorphous materials of all sorts, they were 1% high and 2% for 50 bond lengths, and 1% high and 13% for 53 coordination numbers. No formation energy or thermal conductivity was compared.", "properties": {"density": {"bar": "met", "least_change_taken_as_resolved": "12%"}, "Young's modulus": {"bar": "missed, with an error in a change of 21% (23% among films), against a bar of 11% and 64% for predicting no change", "least_change_taken_as_resolved": "26%"}, "refractive index": {"bar": "missed, with an error in a change of 4.1% among films, against a bar of 3.5% and 19% for predicting no change", "least_change_taken_as_resolved": "7%"}, "dielectric constant κ": {"bar": "missed, with an error in a change of 37% (45% among films), against a bar of 15% and 90% for predicting no change", "least_change_taken_as_resolved": "45%"}, "Tauc gap": {"bar": "missed, with an error in a change of 23%, against a bar of 9% and 39% for predicting no change", "least_change_taken_as_resolved": "26%"}, "mean bond length": {"bar": "missed, with an error in a change of 2.7% among films, against a bar of 2% and 22% for predicting no change", "least_change_taken_as_resolved": "4%"}, "mean coordination number": {"bar": "missed, with an error in a change of 13% (15% among films), against a bar of 10% and 69% for predicting no change", "least_change_taken_as_resolved": "17%"}}}, "atoms_in_the_cell": {"Al": 31, "B": 9, "O": 60}, "density_g_per_cm3": 2.913, "youngs_modulus_gpa": 140.577, "mean_coordination": 4.45, "mean_bond_length_angstrom": 1.758, "formation_energy_ev_per_atom": -3.059, "static_dielectric_constant": 6.902, "refractive_index": 1.63, "tauc_gap_ev": 6.192, "bulk_modulus_gpa": 103.501, "shear_modulus_gpa": 55.188, "electronic_dielectric_constant": 2.622, "hse06_gap_between_levels_at_gamma_ev": 5.714, "failures": [], "structure_from_the_learned_potential": {"cubic_cell_side_angstrom": 10.264, "positions_angstrom": {"Al": [[3.889, 9.614, 5.065], [5.502, 9.522, 9.627], [0.572, 5.766, 3.58], [4.221, 0.527, 1.952], [7.098, 4.478, 9.616], [8.942, 8.527, 3.051], [9.565, 4.448, 5.546], [1.437, 9.212, 3.332], [5.421, 2.229, 0.151], [3.9, 1.538, 7.882], [0.941, 2.409, 8.924], [7.649, 0.867, 2.136], [2.531, 6.456, 6.557], [1.907, 0.926, 6.093], [2.155, 6.293, 1.589], [4.842, 4.897, 7.01], [5.047, 2.543, 5.68], [0.696, 8.282, 9.14], [6.152, 6.787, 1.042], [0.526, 0.605, 1.234], [2.55, 8.995, 0.937], [8.186, 8.57, 9.157], [2.434, 2.996, 1.298], [6.135, 8.739, 3.585], [2.913, 4.281, 4.252], [6.088, 7.099, 8.154], [8.215, 1.351, 9.646], [9.135, 6.093, 0.715], [7.575, 6.246, 3.463], [8.073, 8.512, 6.032], [3.307, 7.217, 8.938]], "B": [[5.758, 4.246, 4.375], [9.961, 0.328, 7.768], [4.893, 7.647, 5.853], [9.191, 2.169, 4.276], [0.211, 7.47, 5.371], [7.4, 0.921, 5.007], [4.229, 4.934, 0.361], [9.76, 4.634, 8.352], [1.203, 2.808, 4.051]], "O": [[9.074, 5.518, 4.206], [6.043, 4.137, 5.722], [5.152, 4.004, 0.032], [4.679, 9.916, 3.444], [7.461, 9.512, 2.674], [2.172, 1.58, 7.997], [9.642, 9.418, 8.403], [8.08, 10.186, 5.547], [8.987, 2.814, 5.418], [9.635, 1.499, 8.547], [6.061, 1.224, 1.509], [1.867, 7.698, 7.901], [7.325, 5.483, 0.803], [7.287, 10.128, 9.461], [2.404, 5.663, 3.239], [2.219, 7.361, 0.048], [0.816, 4.184, 4.529], [3.561, 5.8, 8.0], [2.007, 2.354, 5.137], [2.265, 7.989, 2.357], [4.288, 9.432, 0.715], [3.85, 2.033, 1.059], [4.597, 3.421, 4.102], [7.096, 2.681, 9.664], [8.964, 1.142, 0.975], [2.133, 9.851, 4.813], [4.524, 3.057, 7.302], [4.56, 6.267, 0.401], [0.338, 0.41, 6.634], [6.229, 5.342, 8.344], [1.071, 6.428, 5.546], [0.401, 5.759, 1.703], [9.698, 7.979, 6.278], [0.719, 4.049, 8.499], [5.941, 7.244, 2.702], [4.942, 0.96, 9.135], [2.146, 3.095, 2.983], [5.56, 8.756, 5.355], [7.706, 7.818, 4.426], [6.47, 4.871, 3.472], [6.639, 7.855, 9.965], [8.962, 4.812, 9.498], [1.17, 9.659, 10.238], [4.698, 8.282, 8.529], [8.524, 7.089, 2.128], [3.549, 7.82, 5.744], [2.281, 0.211, 2.101], [1.13, 2.179, 0.423], [0.186, 7.824, 3.991], [5.529, 6.634, 6.44], [8.026, 1.527, 3.776], [7.432, 8.087, 7.605], [0.072, 2.049, 3.569], [6.21, 1.35, 5.342], [10.171, 9.717, 2.512], [3.833, 0.725, 6.266], [3.4, 5.069, 5.746], [9.273, 4.988, 7.151], [9.483, 7.48, 9.843], [2.917, 4.661, 0.753]]}}, "structure_relaxed_by_dft": {"cubic_cell_side_angstrom": 10.258, "positions_angstrom": {"Al": [[3.888, 9.612, 5.059], [5.507, 9.516, 9.618], [0.573, 5.766, 3.58], [4.22, 0.536, 1.947], [7.088, 4.468, 9.618], [8.939, 8.523, 3.052], [9.56, 4.448, 5.544], [1.44, 9.205, 3.329], [5.42, 2.228, 0.151], [3.894, 1.53, 7.886], [0.935, 2.403, 8.92], [7.642, 0.875, 2.139], [2.531, 6.451, 6.556], [1.906, 0.923, 6.09], [2.153, 6.291, 1.585], [4.842, 4.889, 7.014], [5.018, 2.533, 5.682], [0.696, 8.273, 9.136], [6.147, 6.789, 1.039], [0.52, 0.606, 1.233], [2.549, 8.995, 0.935], [8.187, 8.566, 9.144], [2.428, 2.995, 1.293], [6.127, 8.739, 3.579], [2.914, 4.283, 4.248], [6.091, 7.088, 8.146], [8.212, 1.351, 9.637], [9.125, 6.087, 0.719], [7.574, 6.243, 3.464], [8.07, 8.516, 6.027], [3.307, 7.218, 8.938]], "B": [[5.755, 4.24, 4.372], [9.954, 0.331, 7.752], [4.89, 7.636, 5.847], [9.191, 2.161, 4.279], [0.219, 7.466, 5.373], [7.395, 0.933, 5.02], [4.227, 4.933, 0.36], [9.754, 4.634, 8.352], [1.213, 2.798, 4.047]], "O": [[9.067, 5.514, 4.205], [6.026, 4.129, 5.723], [5.157, 4.002, 0.038], [4.677, 9.919, 3.44], [7.457, 9.514, 2.68], [2.165, 1.566, 7.997], [9.642, 9.414, 8.395], [8.082, 10.19, 5.557], [8.993, 2.808, 5.427], [9.628, 1.504, 8.537], [6.051, 1.225, 1.514], [1.866, 7.692, 7.895], [7.313, 5.478, 0.806], [7.288, 10.121, 9.453], [2.407, 5.662, 3.234], [2.207, 7.361, 0.046], [0.815, 4.178, 4.523], [3.565, 5.801, 8.0], [2.025, 2.353, 5.135], [2.273, 7.984, 2.354], [4.288, 9.429, 0.712], [3.839, 2.032, 1.04], [4.588, 3.412, 4.095], [7.093, 2.679, 9.665], [8.957, 1.14, 0.975], [2.131, 9.843, 4.813], [4.511, 3.054, 7.312], [4.552, 6.273, 0.395], [0.33, 0.428, 6.612], [6.231, 5.334, 8.339], [1.067, 6.412, 5.551], [0.4, 5.752, 1.699], [9.694, 7.988, 6.267], [0.724, 4.046, 8.495], [5.933, 7.246, 2.696], [4.948, 0.954, 9.129], [2.15, 3.096, 2.976], [5.554, 8.753, 5.348], [7.703, 7.815, 4.426], [6.472, 4.869, 3.472], [6.64, 7.848, 9.954], [8.956, 4.808, 9.502], [1.164, 9.652, 10.236], [4.7, 8.276, 8.52], [8.521, 7.088, 2.128], [3.543, 7.815, 5.743], [2.279, 0.211, 2.1], [1.12, 2.18, 0.424], [0.193, 7.81, 3.982], [5.532, 6.624, 6.433], [8.018, 1.532, 3.776], [7.427, 8.083, 7.592], [0.08, 2.03, 3.57], [6.207, 1.364, 5.361], [10.166, 9.71, 2.514], [3.835, 0.731, 6.26], [3.402, 5.065, 5.745], [9.269, 4.993, 7.147], [9.475, 7.472, 9.833], [2.914, 4.658, 0.75]]}}, "run_times": ["melt and quench on the learned potential PET-MAD-S 1.6 (with VASP's single points, to correct its pressure), 5 runs (100 atoms): 5,990 to 9,045 s each on 4 vCPUs (AMD EPYC).", "r²SCAN+rVV10 relaxation in VASP, 6 runs (100 atoms): 188 to 607 s each on 16 vCPUs (AMD EPYC, Intel Xeon).", "r²SCAN response to a field in VASP, 4 runs (100 atoms): 382 to 872 s each on 16 vCPUs (AMD EPYC, Intel Xeon).", "r²SCAN+rVV10 force constants in VASP, 4 runs (100 atoms): 361 to 614 s each on 16 vCPUs (AMD EPYC, Intel Xeon).", "r²SCAN+rVV10 elastic constants in VASP, 6 runs (100 atoms): 512 to 1,619 s each on 16 vCPUs (AMD EPYC).", "HSE06 levels in VASP, 4 runs (100 atoms): 66 to 149 s each on 16 vCPUs (AMD EPYC, Intel Xeon).", "r²SCAN optical spectrum in VASP, 4 runs (100 atoms): 263 to 579 s each on 16 vCPUs (AMD EPYC).", "melt and quench on the learned potential PET-MAD-S 1.6 (100 atoms): 7,659 s on 4 vCPUs (AMD EPYC)."]}